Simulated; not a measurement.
{"series": "Ions by the loss of OH from GeMeₙ(OH), in the gas", "what_changes": "the number of Me ligands, n", "about": "These values are gathered from the members' own records, and the series may have further members that aren't given here. A pair of members is compared in the methods that have both. The methods disagree on it if two put it in opposite orders, each by more than any stated margin, and it's otherwise too close to tell if one is within that margin. Signs are counted likewise. A percentage is null where the mean size is within the margin. Agreement between methods doesn't show that they're right.", "quantities": [{"quantity": "the threshold at 0 K of dissociative attachment, with the electron on what is lost, in eV", "methods_and_checks": ["A threshold is the least energy that an electron has to bring for the parts at rest, with no barrier or resonance calculated, and a negative one means that the step gives out energy. Single points in PySCF, in a triple-zeta basis with diffuse functions (quadruple zeta for CCSD(T)), on ωB97X-D3(BJ) structures, with a shared spin–orbit shift and, unless the value is vertical, zero-point energy. A member may never have been made. Each ion has the lowest form that any start reached. Other isomers weren't searched for, and may lie lower. Thresholds of attachment aren't checked against measurements."], "members": [{"member": "e⁻ + Ge(OH) → Ge + OH⁻", "note": "One determinant may give only part of the spin–orbit lowering of the free Ge, so thresholds that produce it may be too high.", "ωB97M-V": 2.5, "PBE0-D3(BJ)": 2.56, "r²SCAN-D4": 2.61, "B2GP-PLYP-D3(BJ)": 2.49, "CCSD(T)": 2.43}, {"member": "e⁻ + GeMe(OH) → GeMe + OH⁻", "ωB97M-V": 2.67, "PBE0-D3(BJ)": 2.69, "r²SCAN-D4": 2.71, "B2GP-PLYP-D3(BJ)": 2.67, "CCSD(T)": 2.66}, {"member": "e⁻ + GeMe3(OH) → GeMe3 + OH⁻", "ωB97M-V": 2.84, "PBE0-D3(BJ)": 2.82, "r²SCAN-D4": 2.78, "B2GP-PLYP-D3(BJ)": 2.83, "CCSD(T)": 2.86}], "agreement": {"margin": 0.05, "all methods": {"on_each_member's_sign": {"agree": 3, "disagree": 0}, "on_each_pair's_order": {"agree": 3, "disagree": 0}}, "PBE0-D3(BJ) against ωB97M-V": {"on_each_member's_sign": {"agree": 3, "disagree": 0}, "on_each_pair's_order": {"agree": 3, "disagree": 0}, "mean_difference": 0.02, "mean_absolute_difference_as_percent_of_the_mean_size": 1.2, "mean_absolute_difference_in_changes_between_members_as_percent_of_their_mean_size": 23.5}, "r²SCAN-D4 against ωB97M-V": {"on_each_member's_sign": {"agree": 3, "disagree": 0}, "on_each_pair's_order": {"agree": 3, "disagree": 0}, "mean_difference": 0.03, "mean_absolute_difference_as_percent_of_the_mean_size": 2.6, "mean_absolute_difference_in_changes_between_members_as_percent_of_their_mean_size": 50.0}, "B2GP-PLYP-D3(BJ) against ωB97M-V": {"on_each_member's_sign": {"agree": 3, "disagree": 0}, "on_each_pair's_order": {"agree": 3, "disagree": 0}, "mean_difference": -0.00667, "mean_absolute_difference_as_percent_of_the_mean_size": 0.2, "mean_absolute_difference_in_changes_between_members_as_percent_of_their_mean_size": 2.9}, "CCSD(T) against ωB97M-V": {"on_each_member's_sign": {"agree": 3, "disagree": 0}, "on_each_pair's_order": {"agree": 3, "disagree": 0}, "mean_difference": -0.02, "mean_absolute_difference_as_percent_of_the_mean_size": 1.2, "mean_absolute_difference_in_changes_between_members_as_percent_of_their_mean_size": 26.5}}}, {"quantity": "the threshold at 0 K of dissociative ionisation, in eV", "methods_and_checks": ["A threshold is the least energy that an electron has to bring for the parts at rest, with no barrier or resonance calculated, and a negative one means that the step gives out energy. Single points in PySCF, in a triple-zeta basis with diffuse functions (quadruple zeta for CCSD(T)), on ωB97X-D3(BJ) structures, with a shared spin–orbit shift and, unless the value is vertical, zero-point energy. A member may never have been made. Each ion has the lowest form that any start reached. Other isomers weren't searched for, and may lie lower. The check that follows covers only the members that are marked as within it. On 16 measured thresholds of dissociative ionisation (of halomethanes, three hydrides and three carbonyls), ωB97M-V is off by a mean of 0.25 eV (2.1%), which passes the limit of 3% that was set beforehand, as do its trends."], "members": [{"member": "e⁻ + Ge(OH) → Ge⁺ + OH + 2 e⁻", "ωB97M-V": 11.86, "PBE0-D3(BJ)": 11.97, "r²SCAN-D4": 12.18, "B2GP-PLYP-D3(BJ)": 11.95, "CCSD(T)": 12.0}, {"member": "e⁻ + GeMe(OH) → GeMe⁺ + OH + 2 e⁻", "ωB97M-V": 11.27, "PBE0-D3(BJ)": 11.29, "r²SCAN-D4": 11.45, "B2GP-PLYP-D3(BJ)": 11.36, "CCSD(T)": 11.44}, {"member": "e⁻ + GeMe3(OH) → GeMe3⁺ + OH + 2 e⁻", "ωB97M-V": 10.78, "PBE0-D3(BJ)": 10.67, "r²SCAN-D4": 10.76, "B2GP-PLYP-D3(BJ)": 10.82, "CCSD(T)": 10.97}], "agreement": {"margin": 0.05, "all methods": {"on_each_member's_sign": {"agree": 3, "disagree": 0}, "on_each_pair's_order": {"agree": 3, "disagree": 0}}, "PBE0-D3(BJ) against ωB97M-V": {"on_each_member's_sign": {"agree": 3, "disagree": 0}, "on_each_pair's_order": {"agree": 3, "disagree": 0}, "mean_difference": 0.00667, "mean_absolute_difference_as_percent_of_the_mean_size": 0.7, "mean_absolute_difference_in_changes_between_members_as_percent_of_their_mean_size": 20.4}, "r²SCAN-D4 against ωB97M-V": {"on_each_member's_sign": {"agree": 3, "disagree": 0}, "on_each_pair's_order": {"agree": 3, "disagree": 0}, "mean_difference": 0.16, "mean_absolute_difference_as_percent_of_the_mean_size": 1.5, "mean_absolute_difference_in_changes_between_members_as_percent_of_their_mean_size": 31.5}, "B2GP-PLYP-D3(BJ) against ωB97M-V": {"on_each_member's_sign": {"agree": 3, "disagree": 0}, "on_each_pair's_order": {"agree": 3, "disagree": 0}, "mean_difference": 0.0733, "mean_absolute_difference_as_percent_of_the_mean_size": 0.6, "mean_absolute_difference_in_changes_between_members_as_percent_of_their_mean_size": 4.6}, "CCSD(T) against ωB97M-V": {"on_each_member's_sign": {"agree": 3, "disagree": 0}, "on_each_pair's_order": {"agree": 3, "disagree": 0}, "mean_difference": 0.167, "mean_absolute_difference_as_percent_of_the_mean_size": 1.5, "mean_absolute_difference_in_changes_between_members_as_percent_of_their_mean_size": 4.6}}}, {"quantity": "the threshold at 0 K of dissociative attachment, with the electron on what remains, in eV", "methods_and_checks": ["A threshold is the least energy that an electron has to bring for the parts at rest, with no barrier or resonance calculated, and a negative one means that the step gives out energy. Single points in PySCF, in a triple-zeta basis with diffuse functions (quadruple zeta for CCSD(T)), on ωB97X-D3(BJ) structures, with a shared spin–orbit shift and, unless the value is vertical, zero-point energy. A member may never have been made. Each ion has the lowest form that any start reached. Other isomers weren't searched for, and may lie lower. Thresholds of attachment aren't checked against measurements."], "members": [{"member": "e⁻ + Ge(OH) → Ge⁻ + OH", "ωB97M-V": 3.05, "PBE0-D3(BJ)": 2.83, "r²SCAN-D4": 2.79, "B2GP-PLYP-D3(BJ)": 3.07, "CCSD(T)": 2.93}, {"member": "e⁻ + GeMe(OH) → GeMe⁻ + OH", "ωB97M-V": 3.67, "PBE0-D3(BJ)": 3.42, "r²SCAN-D4": 3.36, "B2GP-PLYP-D3(BJ)": 3.66, "CCSD(T)": 3.61}, {"member": "e⁻ + GeMe3(OH) → GeMe3⁻ + OH", "ωB97M-V": 3.33, "PBE0-D3(BJ)": 3.3, "r²SCAN-D4": 3.27, "B2GP-PLYP-D3(BJ)": 3.4, "CCSD(T)": 3.38}], "agreement": {"margin": 0.05, "all methods": {"on_each_member's_sign": {"agree": 3, "disagree": 0}, "on_each_pair's_order": {"agree": 3, "disagree": 0}}, "PBE0-D3(BJ) against ωB97M-V": {"on_each_member's_sign": {"agree": 3, "disagree": 0}, "on_each_pair's_order": {"agree": 3, "disagree": 0}, "mean_difference": -0.167, "mean_absolute_difference_as_percent_of_the_mean_size": 5.0, "mean_absolute_difference_in_changes_between_members_as_percent_of_their_mean_size": 35.5}, "r²SCAN-D4 against ωB97M-V": {"on_each_member's_sign": {"agree": 3, "disagree": 0}, "on_each_pair's_order": {"agree": 3, "disagree": 0}, "mean_difference": -0.21, "mean_absolute_difference_as_percent_of_the_mean_size": 6.3, "mean_absolute_difference_in_changes_between_members_as_percent_of_their_mean_size": 40.3}, "B2GP-PLYP-D3(BJ) against ωB97M-V": {"on_each_member's_sign": {"agree": 3, "disagree": 0}, "on_each_pair's_order": {"agree": 3, "disagree": 0}, "mean_difference": 0.0267, "mean_absolute_difference_as_percent_of_the_mean_size": 1.0, "mean_absolute_difference_in_changes_between_members_as_percent_of_their_mean_size": 12.9}, "CCSD(T) against ωB97M-V": {"on_each_member's_sign": {"agree": 3, "disagree": 0}, "on_each_pair's_order": {"agree": 3, "disagree": 0}, "mean_difference": -0.0433, "mean_absolute_difference_as_percent_of_the_mean_size": 2.3, "mean_absolute_difference_in_changes_between_members_as_percent_of_their_mean_size": 27.4}}}]}